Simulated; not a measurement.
{"formula": "C7H12AgNO3S", "space_group": "C2", "property": "surface energy and band edges", "of": {"face": "(1 0 0)", "termination": "H, with C at 1.04 Å, half a plane of H at 1.24 Å, Ag at 1.85 Å, S at 2.06 Å and H at 2.82 Å beneath it as cut"}, "method": {"name": "r²SCAN+rVV10 on a slab, with HSE06 for the band edges that are marked so", "program": "dft", "known_error": "In our tests on ten faces, ionisation energies were on average 0.4 eV off in HSE06 and 0.8 in r²SCAN, and up to 1.1 and 1.7 too low (MgO), and seven faces' affinities 0.3 and 0.4 eV off on average, and up to 0.9 and 1.2; the surface energy is untested."}, "notes": ["Layers, chains or molecules can stay where the learned potential left them, with forces under the limit, so the outer atoms' moves are unsure.", "The cut isn't flat, but goes round some atoms.", "The cut breaks 3.0 Ag–O (2.40 Å) bonds per nm², besides 1.5 Ag–Ag (2.78 Å) contacts, for the two new faces together.", "The slab is bare and stoichiometric. A learned potential (PET-OMat) chose its cut and starting positions, from which r²SCAN+rVV10 relaxed it, with its middle held. A reconstruction may have been missed.", "The remaining notes are on the crystal's structure and ground state.", "r²SCAN+rVV10 puts Cu's and Ag's filled d levels too high, so such a compound's gap is typically 0.6 to 1.1 eV too narrow, and can close."], "caution": "Some of these results are doubtful; see the notes after them.", "values": {"surface_energy_J_per_m2": null, "ionisation_energy_eV": 4.71, "electron_affinity_eV": 1.17, "ionisation_energy_hse06_eV": 5.33, "electron_affinity_hse06_eV": 0.71, "gap_at_face_eV": 3.54, "tensile_surface_stress_averaged_over_directions_N_per_m": 0.0, "outer_atoms_move_out_from_slab_middle_A": {"H": 0.25}}, "structure": {"cell": {"a": 15.913, "b": 4.738, "c": 14.056, "beta": 110.78}, "sites": [["Ag", "4c", 0.0384, -0.012, 0.4252], ["C", "4c", 0.016, 0.5915, 0.7874], ["C", "4c", 0.1635, 0.5748, 0.3374], ["C", "4c", 0.1618, 0.8829, 0.0045], ["C", "4c", 0.1899, 0.88, 0.3296], ["C", "4c", 0.1516, 0.2214, 0.6425], ["C", "4c", 0.1966, 1.0017, 0.1107], ["C", "4c", 0.2691, 0.9013, 0.2915], ["O", "4c", 0.1147, 0.0555, 0.6848], ["O", "4c", 0.1306, 0.2613, 0.5481], ["O", "4c", 0.1854, 0.254, 0.127], ["N", "4c", 0.2408, 0.8219, 0.1852], ["H", "4c", 0.0026, 0.7982, 0.8127], ["H", "4c", 0.0026, 0.4258, 0.834], ["H", "4c", 0.1039, 1.0066, 0.9592], ["H", "4c", 0.0859, 0.5828, 0.7924], ["H", "4c", 0.1336, 0.9962, 0.2759], ["H", "4c", 0.1642, 0.4508, 0.272], ["H", "4c", 0.1441, 0.6604, 0.0042], ["H", "4c", 0.2076, 0.982, 0.4038], ["H", "4c", 0.2092, 0.4767, 0.4067], ["H", "4c", 0.2132, 0.9027, -0.0301], ["H", "4c", 0.2073, 0.6202, 0.7012], ["H", "4c", 0.2413, 0.6131, 0.1687], ["S", "4c", 0.0524, 0.5354, 0.3443]], "relaxed_in": "r²SCAN+rVV10", "starting_structure": "a measured one from the Crystallography Open Database", "slab": {"atoms": 150, "thickness_A": 22.3, "surface_cell": {"a": 4.74, "b": 14.06, "gamma": 90.0}}}, "ground_state": {"method": "r²SCAN+rVV10", "program": "dft", "energy_above_hull_meV_per_atom": 154, "magnetic_order": "none"}, "notes_on_the_results": {"notes": ["Relaxed in a learned potential, the crystal would itself distort in this face's cell. That may have lowered the surface energy by up to 0.05 J/m², so it isn't given as a value. The slab's free planes may have distorted too, so its other values are less sure.", "Relaxing moves H atoms by up to 1.5 Å, so the values are of a face that has rearranged, and may no longer end as it was cut.", "The remaining notes are on the crystal's structure and ground state.", "The crystal's relaxation moved far from the starting structure.", "Its volume ends 6% smaller and its cell's c ends 9% shorter than in the measured structure from which it began. The calculation leaves out thermal and zero-point expansion."]}, "run_times": {"this_property": ["The learned potential PET-OMat, first guess at the structure, which DFT may not use (50 atoms): 22 s on 4 vCPUs (Intel Xeon).", "The learned potential PET-OMat, screening and relaxations of candidate slabs, 7 runs: from 7 s (at most 128 atoms) to 18 min (at most 200 atoms, 8 faces) on 16 vCPUs, summing to 53 min.", "r²SCAN+rVV10 relaxation in a fixed cell, 6 runs (cell with vacuum): from 37 s (100 atoms, 8 k-points, 11 steps) to 17 min (250 atoms, 4 k-points, 22 steps) on 16 vCPUs, summing to 30 min.", "r²SCAN+rVV10 single point, 10 runs: from 8 s (50 atoms, 35 k-points) to 2.1 min (250 atoms, 5 k-points, cell with vacuum) on 16 vCPUs, summing to 7.9 min.", "r²SCAN+rVV10 single point with band energies, 5 runs: from 13 s (50 atoms, 25 k-points, bands at 1 k-point) to 5.8 min (250 atoms, 5 k-points, bands at 12 k-points, cell with vacuum) on 16 vCPUs, summing to 13 min.", "HSE06 single point with band energies (50 atoms, 16 k-points, bands at 1 k-point): 45 s on 16 vCPUs (AMD EPYC).", "HSE06 single point (100 atoms, 3 k-points, cell with vacuum): 2.9 min on 16 vCPUs (Intel Xeon).", "Together these used 29 vCPU-hours.", "These runs were for 3 cuts of its faces together."]}}